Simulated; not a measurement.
{"formula": "VNi4Ge", "space_group": "C2/m", "property": "magnetic moments under pressure", "method": {"name": "r²SCAN, from cells of slightly less and more volume with the shape and atoms relaxed, at 0 K", "program": "dft", "known_error": "In our tests of r²SCAN on three strongly magnetic metals, the net moment's fall with pressure was within 12% of the measured one in two of them, but three times too small in YFe₂, and in 29 crystals whose d ln m/d ln V was 1 or more, another meta-GGA found no magnetic order in half, and typically differed by a factor of two in the rest."}, "caution": "The crystal's structure or ground state is in some doubt; see the notes after the results.", "values": {"log_moment_slope_with_log_volume": 5.08, "hydrostatic_bulk_modulus_GPa": 218}, "structure": {"cell": {"a": 4.247, "b": 7.696, "c": 4.247, "beta": 103.82}, "sites": [["V", "2a", 0, 0, 0], ["Ni", "4g", 0, 0.3344, 0], ["Ni", "4h", 0, 0.1637, 0.5], ["Ge", "2d", 0, 0.5, 0.5]], "relaxed_in": "r²SCAN", "starting_structure": "a calculated one from the Alexandria database"}, "ground_state": {"method": "r²SCAN", "program": "dft", "energy_above_hull_meV_per_atom": 38, "magnetic_order": "antiferromagnetic", "kind_of_order_is_decided_in_this_method": false}, "notes_on_the_results": {"notes": ["With 2% less and more volume (steps of 0.02 in ln V), and the shape and atoms relaxed, in the same magnetic order, the pressure changes by +4.57 and −4.15 GPa, which is a bulk modulus of 218 GPa. Each 1% of volume changes a by 0.31%, b by 0.37% and c by 0.31%, and the angles too.", "The integral of the spin density's size, which is 0.15 μB per atom, changes by −9.84% when squeezed and by +10.48% when stretched, so d ln m/d ln V is 5.08.", "The remaining notes are on the crystal's structure and ground state.", "The magnetic order is undecided, since the lowest states are too close to rank with confidence. DFT often gives a metal weak moments that the real one lacks, so this one's may not be real."]}, "run_times": {"this_property": ["r²SCAN relaxation in a fixed cell, 7 runs (12 atoms, 672 k-points, spin-polarised): from 24 s (1 step) to 55 s (3 steps) on 16 vCPUs (AMD EPYC), summing to 4.6 min."]}}